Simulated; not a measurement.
{"property": "segregation of a dopant, solute or vacancy to a planar fault", "host": "Ru", "host_structure": "fcc", "fault": "coherent twin boundary on (1 1 1)", "guest": "Ag on a site of Ru", "series": ["Guests on sites of Ru at the coherent twin boundary on (1 1 1) in fcc Ru"], "definition": "A segregation energy is that of the cell with the guest at a site, less that with it at the reference, 8.7 Å from the fault's middle. A negative one means that the fault binds the guest.", "method": "r²SCAN, with plane waves and PAW, in a fixed periodic cell of 192 sites, in which the faults lie 17 Å apart and the guest 9.3 Å from its images. The learned potential PET-MAD, which knows no charge, relaxed 15 starts, with the guest or its neighbours pushed off each site. r²SCAN relaxed every atom, from each ideal site, keeping each start's symmetry. The plane waves faded out smoothly about a cutoff of 450 eV, with Gaussian smearing of 0.2 eV, and energies are taken to zero width. It was relaxed on 4×4×1 k-points, and its energy is on 7×7×2. The DFT code's search for lower electronic states ran on each final structure, on the coarser mesh, and included magnetic ones. PBEsol and RPBE repeated the main sites as single points on r²SCAN's structures, at 360 and 360 eV. The structures were scaled by 0.996 for PBEsol and 1.012 for RPBE, which brings the pure host to that functional's own volume. There is no spin–orbit coupling, and no vibration or temperature. Neighbours are listed out to 3.27 Å, or to 1.22 times the nearest one's distance if that is more.", "known_errors": "No segregation energy has been checked directly. The changes that they imply in an intrinsic fault's energy missed their check against four measured alloys of Cu and Ag, with 5 to 10% of solute: all fell, as measured, but the median error was 75% (8 mJ/m²), and the three of Cu fell too far. Wider or longer cells, or denser k-meshes, moved the energies of ten substitutional solutes in nonmagnetic elemental metals by 0.005 eV (5%) on average, and at most by 0.02. Larger cells weren't tried in compounds. A search with three times the starts and no symmetry changed one of 13 cases drawn at random, none of them an interstitial, by over 0.01 eV. That was Ni in TiN, by 0.06, which can leave its site in several directions. A metal's expansion is an estimate, corrected by the finer mesh's stress and a guessed stiffness, and can differ by 0.05 Å from its relaxed structure's.", "doubts": ["Some of these results are doubtful; see the notes after them."], "segregation_energy_on_the_site_nearest_the_fault's_middle_eV": {"r2SCAN": 0.343, "PBEsol": 0.315, "RPBE": 0.326}, "agreement": "The methods agree on the sign. They span 0.028, or 9% of their mean size.", "lowest_site_near_the_fault": {"height_ang": -4.36, "segregation_energy_eV": {"r2SCAN": -0.092, "PBEsol": -0.09, "RPBE": -0.084}}, "sites": [{"height_ang": 0.0, "segregation_energy_eV": {"r2SCAN": 0.343, "PBEsol": 0.315, "RPBE": 0.326}, "r2SCAN": {"without_the_guest": {"stacking": "hexagonal", "neighbours_ang": "6 Ru at 2.638, 6 Ru at 2.677", "bader_charge_e": 0.01}, "neighbours_ang": "6 Ru at 2.702, 6 Ru at 2.742", "move_off_the_site_ang": 0.0, "bader_charge_e": -0.11, "segregation_on_the_coarser_mesh_eV": 0.369}}, {"height_ang": -2.14, "segregation_energy_eV": {"r2SCAN": 0.203, "PBEsol": 0.187, "RPBE": 0.191}, "r2SCAN": {"without_the_guest": {"stacking": "cubic", "neighbours_ang": "3 Ru at 2.638, 6 Ru at 2.677, 3 Ru at 2.709", "bader_charge_e": 0.0}, "neighbours_ang": "3 Ru at 2.723, 3 Ru at 2.731, 6 Ru at 2.746", "move_off_the_site_ang": 0.06, "bader_charge_e": -0.12, "segregation_on_the_coarser_mesh_eV": 0.21}}, {"height_ang": -4.36, "segregation_energy_eV": {"r2SCAN": -0.092, "PBEsol": -0.09, "RPBE": -0.084}, "r2SCAN": {"without_the_guest": {"stacking": "cubic", "neighbours_ang": "3 Ru at 2.661, 6 Ru at 2.677, 3 Ru at 2.709", "bader_charge_e": -0.01}, "neighbours_ang": "6 Ru at 2.743, 3 Ru at 2.754, 3 Ru at 2.760", "move_off_the_site_ang": 0.02, "bader_charge_e": -0.11, "segregation_on_the_coarser_mesh_eV": -0.083}}, {"height_ang": -6.53, "segregation_energy_eV": {"r2SCAN": 0.094}, "r2SCAN": {"without_the_guest": {"stacking": "cubic", "neighbours_ang": "3 Ru at 2.661, 6 Ru at 2.677, 3 Ru at 2.682", "bader_charge_e": 0.01}, "neighbours_ang": "12 Ru at 2.742", "move_off_the_site_ang": 0.01, "bader_charge_e": -0.11, "segregation_on_the_coarser_mesh_eV": 0.086}}, {"height_ang": -8.72, "role": "the reference", "stands_at_eV": 0.0, "r2SCAN": {"without_the_guest": {"stacking": "cubic", "neighbours_ang": "6 Ru at 2.677, 6 Ru at 2.682", "bader_charge_e": 0.0}, "neighbours_ang": "6 Ru at 2.742, 6 Ru at 2.752", "move_off_the_site_ang": 0.0, "bader_charge_e": -0.12}}], "change_in_the_fault's_energy_for_each_percent_of_those_sites_mJ_per_m2": {"about": "It's an estimate for dilute guests spread at random, with no segregation. One part sums the energies on the 5 atomic planes of Ru nearest the fault, and is uncertain by about 12.1, from the reference alone. The other is from the fault's own stress, as each per cent changes the lattice by +0.086%, taken as alike along all axes.", "r2SCAN": 11.3, "its_parts": {"from_the_sites": 14.6, "from_the_lattice": -3.3}}, "relaxation_volume_at_the_reference_from_the_cell's_pressure_r2SCAN_ang3": 3.5, "clean_fault_r2SCAN": {"energy_mJ_per_m2": -252, "expansion_along_the_normal_ang": -0.04, "volume_for_each_site_ang3": 13.53}, "perfect_crystal_r2SCAN": {"space_group": "Fm-3m (225)", "unstrained_cell_to_which_the_indices_refer": {"a_ang": 3.786, "b_ang": 3.786, "c_ang": 3.786, "alpha": 90.0, "beta": 90.0, "gamma": 90.0}, "bulk_modulus_at_fixed_shape_and_sites_GPa": 332}, "structures_r2SCAN": {"about": "The atoms are those nearest the guest, in Å from it, with z along the fault's normal.", "cell_ang": [[8.031, -4.636, 0.0], [0.0, 9.273, 0.0], [0.0, 0.0, 34.883]], "at_a_height_of_0.0_ang": ["Ag 0.000 0.000 0.000", "Ru 1.353 2.339 0.000", "Ru 2.702 0.003 0.000", "Ru -1.349 -2.341 0.000", "Ru 1.349 -2.341 0.000", "Ru -2.702 0.003 0.000", "Ru -1.353 2.339 0.000", "Ru -1.392 0.804 -2.222", "Ru -1.392 0.804 2.222", "Ru 0.000 -1.608 -2.222", "Ru 0.000 -1.608 2.222", "Ru 1.392 0.804 -2.222", "Ru 1.392 0.804 2.222", "Ru -2.669 -1.541 -2.131", "Ru -2.669 -1.541 2.131", "Ru 2.669 -1.541 -2.131", "Ru 2.669 -1.541 2.131", "Ru 0.000 3.082 -2.131", "Ru 0.000 3.082 2.131", "Ru 4.011 0.779 -2.144", "Ru 4.011 0.779 2.144", "Ru -2.680 3.084 -2.144", "Ru -2.680 3.084 2.144", "Ru -1.331 -3.863 -2.144", "Ru -1.331 -3.863 2.144", "Ru 1.331 -3.863 -2.144", "Ru 1.331 -3.863 2.144", "Ru 2.680 3.084 -2.144", "Ru 2.680 3.084 2.144", "Ru -4.011 0.779 -2.144"], "at_the_reference": ["Ag 0.000 0.000 0.000", "Ru 1.371 2.375 0.000", "Ru 2.742 0.000 0.000", "Ru -1.371 -2.375 0.000", "Ru 1.371 -2.375 0.000", "Ru -2.742 0.000 0.000", "Ru -1.371 2.375 0.000", "Ru 1.374 0.793 -2.249", "Ru -1.374 -0.793 2.249", "Ru 1.374 -0.793 2.249", "Ru 0.000 -1.587 -2.249", "Ru 0.000 1.587 2.249", "Ru -1.374 0.793 -2.249", "Ru 2.661 1.536 2.179", "Ru -2.661 -1.536 -2.179", "Ru 0.000 -3.072 2.179", "Ru 2.661 -1.536 -2.179", "Ru -2.661 1.536 2.179", "Ru 0.000 3.072 -2.179", "Ru 1.336 0.771 4.365", "Ru -1.336 -0.771 -4.365", "Ru 0.000 -1.543 4.365", "Ru 1.336 -0.771 -4.365", "Ru -1.336 0.771 4.365", "Ru 0.000 1.543 -4.365", "Ru 4.015 2.318 0.000", "Ru 0.000 4.636 0.000", "Ru 4.015 -2.318 0.000", "Ru -4.009 -0.776 2.200", "Ru 2.676 3.084 -2.200"]}, "notes_on_the_results": {"doubts": ["The two farthest sites differ by 0.094 eV, or 27% of the largest energy near the fault, so the reference is that uncertain."]}, "run_times": ["r²SCAN relaxation of the perfect crystal, in the DFT code (1 atoms): 14 s on 8 vCPUs (AMD EPYC).", "r²SCAN relaxation of a fault, with single points of it and of the perfect crystal, in the DFT code (16 atoms): 452 s on 16 vCPUs (AMD EPYC).", "a search of a guest's sites and forms on the learned potential PET-MAD (192 atoms): 96 s on 16 vCPUs (AMD EPYC).", "r²SCAN runs of the wide cell without a guest, in the DFT code, 2 runs (192 atoms): 246 to 582 s each on 16 vCPUs (AMD EPYC, AMD EPYC 9755).", "r²SCAN relaxation and single point of a guest at one site, in the DFT code, 5 runs (192 atoms): 1,202 to 2,051 s each on 32 vCPUs (AMD EPYC, Intel Xeon).", "PBEsol search for the perfect crystal's volume, in the DFT code (1 atoms): 8 s on 8 vCPUs (AMD EPYC).", "PBEsol single points on r²SCAN's structures, in the DFT code, 4 runs (192 atoms): 615 to 1,946 s each on 16 vCPUs (AMD EPYC, Intel Xeon).", "RPBE search for the perfect crystal's volume, in the DFT code (1 atoms): 7 s on 8 vCPUs (AMD EPYC).", "RPBE single points on r²SCAN's structures, in the DFT code, 4 runs (192 atoms): 800 to 1,801 s each on 16 vCPUs (AMD EPYC, Intel Xeon)."]}